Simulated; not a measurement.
{"formula": "CsHF", "space_group": "I4/mmm", "property": "spin–orbit splittings at the band edges", "method": {"name": "r²SCAN with spin–orbit coupling", "program": "dft", "known_error": "In our tests on 11 semiconductors with no atom heavier than tellurium, r²SCAN's split-off energies were typically 5% under the measured ones (in Carrier and Wei, arXiv:cond-mat/0403409), while its gaps are usually too narrow, and its spin splittings have had only one test against measurement (Sakano et al., arXiv:1205.3005)."}, "notes": ["The bands, and so the gap, were made self-consistent with spin–orbit coupling, with no atom moved.", "The crystal has an inversion, which with time reversal keeps every level twofold, so no band's spins are split.", "Coordinates of k are in the reciprocal axes of the conventional cell.", "The remaining notes are on the crystal's structure and ground state.", "The gap in r²SCAN+rVV10 is typically 20 to 30% too narrow, by our tests."], "structure": {"cell": {"a": 4.115, "c": 15.642}, "sites": [["Cs", "4e", 0, 0, 0.1487], ["H", "4e", 0, 0, 0.4758], ["F", "4e", 0, 0, 0.3309]], "relaxed_in": "r²SCAN+rVV10", "starting_structure": "a calculated one from the Alexandria database"}, "values": {"r²SCAN_gap_without_the_coupling_eV": 6.19, "r²SCAN_gap_with_the_coupling_eV": 6.14, "valence_top_at": "zone-boundary point k = (0.5, 0.5, 0)", "conduction_bottom_at": "zone-boundary point k = (0.5, 0.5, 0)", "valence_spin_splitting_meV": 0, "valence_spin_splitting_coefficient_α_eV_Å": 0, "conduction_spin_splitting_meV": 0, "conduction_spin_splitting_coefficient_α_eV_Å": 0}, "ground_state": {"method": "r²SCAN+rVV10", "program": "dft", "energy_above_hull_meV_per_atom": 36, "magnetic_order": "none"}, "notes_on_the_results": {"notes": ["Without the coupling, neither edge is a threefold level that lies clear of the other bands, so no split-off energy is given.", "The remaining notes are on the crystal's structure and ground state.", "The crystal's relaxation began in space group C2/m with 6 atoms in the primitive cell, and ended within 0.03 Å of the higher symmetry of space group I4/mmm."]}, "run_times": {"this_property": ["r²SCAN single point, 2 runs (6 atoms): 7 s (75 k-points) and 15 s (405 k-points) on 4 vCPUs (Intel Xeon).", "r²SCAN single point with band energies, 2 runs (6 atoms, 75 k-points): 7 s (bands at 12 k-points) and 15 s (bands at 116 k-points) on 4 vCPUs (Intel Xeon).", "r²SCAN+SOC single point with band energies (6 atoms, 75 k-points, with a search for the band edges over many further k-points): 8 s on 16 vCPUs (Intel Xeon).", "Together these used 5.1 vCPU-minutes."]}}